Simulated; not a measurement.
{"formula": "Ti2Mn2IrPtAl2", "space_group": "P-4m2", "property": "Bader charges", "method": {"name": "r²SCAN, with Bader's analysis of the density", "program": "our DFT code", "known_error": "In our tests on over 100 crystals, our DFT code's and VASP's mean charges of an element differed by 0.01 e in the median, and by about 0.3 e at most, in perchlorates, where our DFT code's match a calculation with all the electrons."}, "notes": ["Sites are numbered by element in the order of the structure's list, and are given only where an element's atoms differ by 0.05 e or more.", "A Bader charge is not an oxidation state: in a salt it's usually smaller, and in an alloy it also counts how the atoms share the space.", "Our own script averages the atoms' charges, and gives any maximum of the density on a bond between two like atoms of a non-metal or metalloid to those atoms.", "Electrons between the atoms, as in an electride, count as an atom's unless the density has a maximum there.", "The values leave out spin–orbit coupling.", "The remaining notes are on the crystal's structure and ground state.", "r²SCAN can give a metal moments that are too large, or that the real one lacks, and can choose the wrong order."], "values": {"mean_charges_e": {"Ti": 1.42, "Mn": -0.2, "Ir": -3.21, "Pt": -2.82, "Al": 1.79}, "charges_of_unlike_sites_e": {"Mn1": -0.49, "Mn2": 0.1}, "mean_basin_volumes_Å3": {"Ti": 9.2, "Mn": 13.9, "Ir": 26.6, "Pt": 26.7, "Al": 6.4}}, "structure": {"cell": {"a": 4.293, "c": 6.101}, "sites": [["Ti", "2g", 0, 0.5, 0.2337], ["Mn", "1a", 0, 0, 0], ["Mn", "1c", 0.5, 0.5, 0.5], ["Ir", "1b", 0.5, 0.5, 0], ["Pt", "1d", 0, 0, 0.5], ["Al", "2g", 0, 0.5, 0.7594]], "relaxed_in": "r²SCAN", "starting_structure": "a calculated one from the Open Quantum Materials Database"}, "ground_state": {"method": "r²SCAN", "program": "our DFT code", "energy_above_hull_meV_per_atom": 28, "magnetic_order": "antiferromagnetic"}, "repeats": [{"of": "Bader's analysis", "report": ["The program critic2 divided VASP's r²SCAN density of our DFT code's structure among the atoms by Bader's method.", "Bader charges, in e, as each element's mean: Ti +1.39, Mn −0.20, Ir −3.16, Pt −2.79 and Al +1.79.", "Where an element's atoms differ, their charges by site are: Mn1 −0.49 and Mn2 +0.08."]}], "run_times": {"this_property": ["Our DFT code, r²SCAN single point with Bader charges (16 atoms, 392 k-points, spin-polarised): 69 s on 16 vCPUs (AMD EPYC)."]}}